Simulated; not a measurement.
{"formula": "KBi2CuS4", "space_group": "Cmc2_1", "property": "point defect", "of": {"defect": "Bi vacancy", "site": ["Bi", "4a", 0, 0.3493, 0.2098]}, "method": {"name": "HSE06 supercell at one k-point, with the atoms held where r²SCAN left them after a search in PBEsol, and corrected for its size", "program": "VASP 6.6.1, with our DFT code for the band gap and the permittivities, and pydefect 0.10.1 for the correction", "known_error": "This sort of defect wasn't checked systematically, but donors' levels deeper than 0.1 eV were 0.3 eV from measured ones on average, and anion vacancies' 0.5 eV; it binds localised holes less deeply than our study in r²SCAN, by up to 2 eV in the widest gaps."}, "notes": ["Only the nearest neighbours are listed, so longer bonds may be left out.", "The remaining notes are on the crystal's structure and ground state.", "The ground state's two gaps alone don't show whether spin–orbit coupling has inverted the bands.", "r²SCAN puts Cu's and Ag's filled d levels too high, so such a compound's gap is typically 0.6 to 1.1 eV too narrow, and can close.", "With spin–orbit coupling a gap in r²SCAN is usually too narrow, unless the bands are inverted, so it needn't be nearer the real one than the gap without."], "caution": "Some of these results are doubtful; see the notes after them.", "structure": {"cell": {"a": 4.022, "b": 13.821, "c": 14.33}, "sites": [["K", "4a", 0, 0.1112, 0], ["Bi", "4a", 0, 0.3493, 0.2098], ["Bi", "4a", 0, 0.3817, 0.827], ["Cu", "4a", 0, 0.1486, 0.5262], ["S", "4a", 0, 0.0158, 0.78], ["S", "4a", 0, 0.2546, 0.373], ["S", "4a", 0, 0.2671, 0.6431], ["S", "4a", 0, 0.4289, 0.0065]], "relaxed_in": "r²SCAN", "starting_structure": "a measured one from the Crystallography Open Database"}, "values": {"host_band_gap_eV": 1.5, "stable_charges": null, "transition_levels": [{"charges": "+1/-3", "above_valence_band_eV": null, "below_conduction_band_eV": null}]}, "ground_state": {"method": "r²SCAN", "program": "our DFT code", "energy_above_hull_meV_per_atom": 1, "magnetic_order": "none"}, "notes_on_the_results": {"notes": ["Charges from +3 to −3 were calculated, in a supercell of 80 atoms whose images lie 12.2 Å apart. There, at one mean-value k-point, away from Γ, VASP relaxed 37 defect structures with PBEsol, and then, with r²SCAN, the best at each charge that the defect held. A relaxation stops, often at its first step in the second functional, once it is predicted to gain under 4 meV more in the first or 8 meV in the second, and that gain is counted. One that runs out of steps may have up to 50 meV left. The size correction (after Kumagai and Oba) uses a static permittivity of 30 to over 200 by axis. Of two sites it is on the one that is lowest at a charge of −3, by 0.06 eV in PBEsol. Its other charges were started only there, and on another site its levels may differ.", "VASP then ran HSE06 on five of the defect's structures and on the perfect cell, with the atoms held. Those are the states that were stable in r²SCAN or might become so, and the hybrid hasn't tested any other charge. The valence-band top is the perfect cell's highest level, moved by r²SCAN's step from its k-point to the true top, and the gap of 1.5 eV is HSE06's by our DFT code. These values leave out spin–orbit coupling, which narrows the ground state's gap by 0.58 eV.", "As the Fermi level rises through the gap, the defect's charge seems to go from +1 to −3. (+1/−3) isn't settled: at a charge of 0, its hole might trap itself in so polar a crystal, and no distortion that would trap it was calculated. The charge of +1 may not be stable at all, since the state at a charge of 0 may lie lower.", "Counting from the valence-band top, the study from r²SCAN's energies, in the same gap, has (+1/−2) unsettled at 0.42 eV; (−2/−3) at 0.48 eV. That study's energy at a charge of −2 isn't plain r²SCAN's, whose self-interaction tends to spread a carrier. The trapped hole's energy is taken from its orbital, as calculated in the same structure without that carrier.", "At a charge of −3, its 6 nearest S (at first 2.68 to 3.11 Å away) move by up to 0.2 Å outwards and 0.1 Å inwards. At a charge of +1, one S atom nearby moves 2.2 Å, into the empty site, and then has 2 S at 2.09 Å.", "With self-interaction taken out, the study in r²SCAN traps a hole 0.48 eV from the valence-band top, at a charge of −2. Methods can differ by half an eV or more on such a carrier, even on one structure.", "At a charge of +1 at least one starting structure didn't settle, or rearranged the whole cell, and is left out. At a charge of −1 or above, the vacancy's holes can bond the anions around it in many ways. So further starting structures brought those anions together, or moved one towards the empty site. The most promising new structures, if any, were also relaxed in r²SCAN, and count where it finds them clearly lower. A still lower one isn't ruled out.", "These further numbers aren't settled. By HSE06's own states, at +1, −1, −2 and −3, (+1/−3) lies 0.47 eV above the valence-band top."]}, "run_times": {"this_property": ["Our DFT code, r²SCAN single point (16 atoms, 24 k-points): 19 s on 4 vCPUs (AMD EPYC).", "Our DFT code, HSE06 single point (16 atoms, 40 k-points): 87 s on 32 vCPUs (AMD EPYC).", "Our DFT code, r²SCAN single point with band energies (16 atoms, 54 k-points, bands at 4 k-points): 24 s on 4 vCPUs (AMD EPYC).", "Our DFT code, r²SCAN DFPT Γ-point phonons, permittivity and Born charges with their ground state (16 atoms, 80 k-points, 363-point k-mesh for the density and further k-points of its own for the field's response): 12 s on one H100 GPU.", "Our DFT code, r²SCAN DFPT Γ-point phonons with their ground state (16 atoms, 240 k-points): 2.5 min on 16 vCPUs (AMD EPYC).", "pydefect, finite-size charge corrections, 58 runs: 2 to 10 s each on 4 vCPUs, summing to 3.8 min.", "Its runs, timed or not, include those on the perfect crystal, and the semilocal search for the defect's structures."]}}